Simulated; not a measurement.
{"formula": "Cu5Mn2O10", "space_group": "P-1", "property": "effective masses", "method": {"name": "r²SCAN+U without spin–orbit coupling or phonons, as the bare bands' conductivity masses, averaged over each edge's carriers at 300 K", "program": "The DFT code and BoltzTraP2 26.3.1"}, "notes": ["A carrier's mass is the harmonic mean over directions.", "The distance to the next band is the least at one k-point, among the states within 0.1 eV of the edge.", "The moments are held in their order, which a real crystal may have lost at 300 K. Another order, even of nearly the same energy, can halve or double a heavy mass.", "Values are capped at 50 mₑ. A heavier mass is only rough, and the interpolation's noise can make it far too light.", "These masses can depend strongly on the U, and with the same U two codes differed by a quarter in one of our tests. Real carriers in such a crystal may hop as small polarons, which are left out.", "The remaining notes are on the crystal's structure and ground state.", "r²SCAN binds monovalent Cu in oxides too weakly against divalent Cu and the metal, by about 0.1 eV for each Cu atom in our test against measurement. So it makes Cu₂O unstable against CuO and Cu, though the real one is stable.", "r²SCAN+U can choose the wrong magnetic order, or give one to a crystal that really has none."], "caution": "Some of these results are doubtful; see the notes after them.", "values": {"electron_mass_mₑ": 7.4, "electron_masses_by_direction_mₑ": {"at 16° from the normal to the ab plane": 3.5, "at 25° from the normal to the bc plane": 14, "at 3° from b": 21}, "electron_density_of_states_mass_mₑ": 9.8, "effective_density_of_conduction_states_at_300_K_per_cm3": 7.7e+20, "distance_to_the_next_conduction_band_of_its_spin_eV": 0.01, "hole_mass_mₑ": 9.1, "hole_masses_by_direction_mₑ": {"at 8° from a": 4.5, "at 7° from the normal to the ac plane": 10, "at 5° from c": "over 50"}, "hole_density_of_states_mass_mₑ": 9.5, "effective_density_of_valence_states_at_300_K_per_cm3": 7.3e+20, "distance_to_the_next_valence_band_of_its_spin_eV": 0.06}, "structure": {"cell": {"a": 5.219, "b": 5.29, "c": 7.739, "alpha": 91.47, "beta": 97.78, "gamma": 110.62}, "sites": [["Cu", "1a", 0, 0, 0], ["Cu", "2i", 0.2418, 0.1246, 0.6447], ["Cu", "2i", 0.4322, 0.7292, 0.9229], ["Mn", "2i", 0.1392, 0.4481, 0.2928], ["O", "2i", 0.1195, 0.1624, 0.3991], ["O", "2i", 0.1624, 0.4936, 0.7413], ["O", "2i", 0.2333, 0.38, 0.0935], ["O", "2i", 0.3075, 0.0328, 0.8842], ["O", "2i", 0.3876, 0.7243, 0.3872]], "relaxed_in": "r²SCAN+U (U = 1.7 eV on Mn)", "starting_structure": "a calculated one from the Open Quantum Materials Database"}, "ground_state": {"method": "r²SCAN+U", "program": "dft", "energy_above_hull_meV_per_atom": 162, "magnetic_order": "antiferromagnetic"}, "notes_on_the_results": {"notes": ["Holes: 4.52 mₑ at 8° from a, 10.5 at 7° from the normal to the ac plane and 67 at 5° from c, with a harmonic mean of 9.06. Their density-of-states mass, with all bands and valleys, is 9.48 mₑ. At the edge's own wavevector, the next band of its spin lies 0.21 eV lower. Among the states within 0.1 eV of the edge, that vertical distance falls to about 0.06 eV.", "The gap of these bands, 0.82 eV, is well under HSE06's, 2.79, but HSE06 can overstate the gaps of such compounds, so either may be the nearer.", "The magnetic cell is twice as large as the crystal's primitive cell. That folds the bands, so the next band can be the same one, brought from another wavevector.", "The remaining notes are on the crystal's structure and ground state.", "The crystal has moments on Cu, which has no U, and in our tests on such compounds the gap in r²SCAN+U was typically a third of HSE06's."], "on_the_method": {"known_error": "We have no test on magnets or on bands as narrow as its electrons' and holes', whose masses depend strongly on the functional and the U, and whose real carriers often hop as small polarons."}}, "run_times": {"this_property": ["r²SCAN+U single point with band energies, 10 runs (34 atoms, 112 k-points, spin-polarised): from 37 s (bands at 2 k-points) to 2.0 min (bands at 139 k-points) on 16 vCPUs (AMD EPYC), summing to 16 min.", "BoltzTraP2, band interpolation and Boltzmann transport (34 atoms, 20 bands, 611 irreducible k-points): 12 s on 4 vCPUs (Intel Xeon).", "Together these used 4.2 vCPU-hours."]}}